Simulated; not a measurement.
{"formula": "Zr2NbGa", "space_group": "P4/mmm", "property": "electric field gradients and quadrupole couplings", "method": {"name": "r²SCAN", "program": "dft", "known_error": "In our tests on 74 crystals, none a known magnet or with a U, 83 quadrupole couplings lay typically 10% from the measured ones, but small ones can be far off, and in four salts with nearly degenerate d orbitals Fe's Mössbauer splittings were mostly 1.6 to 3 times too large."}, "notes": ["The gradients are for atoms at rest. Vzz is the tensor's principal value of largest size. A coupling is the size of eQVzz/h, for the isotope's tabulated quadrupole moment Q (Stone, IAEA, INDC(NDS)-0833, 2021).", "The gradients are those of the magnetic state, whose order, uneven filling of the orbitals or slight distortion can give a site a gradient or an asymmetry that the structure's symmetry forbids. Where it makes a site's atoms differ, the largest is given. An NQR line leaves out the hyperfine field of that order, which would split it."], "caution": "Some of these results are doubtful; see the notes after them.", "values": {"sites": {"Zr": {"Vzz_1e21_V_per_m2": 2.85, "asymmetry": 0.29, "isotope": "91Zr", "quadrupole_coupling_size_MHz": 12.1, "highest_NQR_line_MHz": 3.58}, "Nb": {"Vzz_1e21_V_per_m2": -2.71, "asymmetry": 0.08, "isotope": "93Nb", "quadrupole_coupling_size_MHz": 20.9, "highest_NQR_line_MHz": 3.49}, "Ga": {"Vzz_1e21_V_per_m2": -1.38, "asymmetry": 0.05, "Vzz_axis": "along c", "isotope": "69Ga", "quadrupole_coupling_size_MHz": 5.69, "highest_NQR_line_MHz": 2.85}}}, "structure": {"cell": {"a": 4.474, "c": 3.883}, "sites": [["Zr", "2e", 0, 0.5, 0.5], ["Nb", "1a", 0, 0, 0], ["Ga", "1c", 0.5, 0.5, 0]], "relaxed_in": "r²SCAN", "starting_structure": "a calculated one from the Alexandria database"}, "ground_state": {"method": "r²SCAN", "program": "dft", "energy_above_hull_meV_per_atom": 111, "magnetic_order": "antiferromagnetic"}, "notes_on_the_results": {"notes": ["By Löwdin's projections, Ga's p orbital along the axis of Vzz holds 0.87 electrons, and the two across it 0.88 each on average. These counts move charge from anions to cations, so they compare only between sites with like neighbours, and to about 0.03 electron. In our tests an imbalance of under 0.2 electron followed the gradient poorly.", "At Zr and Nb, a coarser mesh of k-points may change the gradient by up to a quarter, or by 0.04 × 10²¹ V/m² where it is small.", "The remaining notes are on the crystal's structure and ground state.", "DFT often gives a metal weak moments that the real one lacks, so this one's may not be real."]}, "run_times": {"this_property": ["r²SCAN single point with electric field gradients, 2 runs (8 atoms, spin-polarised): 26 s (1,152 k-points) and 1.9 min (2,430 k-points) on 16 vCPUs.", "r²SCAN single point (8 atoms, 1,458 k-points, spin-polarised): 92 s on 16 vCPUs (Intel Xeon).", "Together these used 62 vCPU-minutes."]}}